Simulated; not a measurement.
{"formula": "NaYbGeO4", "space_group": "Pnma", "property": "effective masses", "method": {"name": "r²SCAN without spin–orbit coupling or phonons, as the bare bands' conductivity masses, averaged over each edge's carriers at 300 K", "program": "The DFT code and BoltzTraP2 26.3.1"}, "notes": ["A carrier's mass is the harmonic mean over directions.", "The distance to the next band is the least at one k-point, among the states within 0.1 eV of the edge.", "A density-of-states mass is that of one band with both spins which would hold as many carriers.", "Spin–orbit coupling on its heavy atoms can change the masses markedly.", "The moments are held in their order, which a real crystal may have lost at 300 K. Another order, even of nearly the same energy, can halve or double a heavy mass.", "Values are capped at 50 mₑ. A heavier mass is only rough, and the interpolation's noise can make it far too light.", "The remaining notes are on the crystal's structure and ground state.", "r²SCAN binds trivalent Yb too weakly, by about 0.6 eV for each Yb atom beyond its usual error, and divalent YbCl₂ by 0.4, in our tests against measurement. It also puts Yb's filled 4f levels too high, which narrows the gap of a compound of divalent Yb or closes it.", "Beside the open 4f shell of trivalent Ce, Eu or Yb, the gap in r²SCAN usually opens at the 4f levels, and was 4 to 8 times too narrow in our tests on five oxides.", "With spin–orbit coupling a gap in r²SCAN is usually too narrow, so it needn't be nearer the real one than the gap without.", "r²SCAN can choose the wrong magnetic order, or give one to a crystal that really has none."], "caution": "Some of these results are doubtful; see the notes after them.", "values": {"electron_mass_mₑ": 36, "electron_masses_by_direction_mₑ": {"along b": 17, "along c": "over 50", "along a": "over 50"}, "electron_density_of_states_mass_mₑ": 17, "effective_density_of_conduction_states_at_300_K_per_cm3": 1.7e+21, "conduction_bottom_at": "Γ", "distance_to_the_next_conduction_band_of_its_spin_eV": 0.0, "distance_to_the_conduction_bottom_of_the_other_spin_eV": 2.93, "hole_mass_mₑ": 4.4, "hole_masses_by_direction_mₑ": {"along b": 2.1, "along c": 7.0, "along a": 20}, "hole_density_of_states_mass_mₑ": 3.3, "effective_density_of_valence_states_at_300_K_per_cm3": 1.5e+20, "valence_top_at": "Γ", "distance_to_the_next_valence_band_of_its_spin_eV": 0.0, "distance_to_the_valence_top_of_the_other_spin_eV": 0.4}, "structure": {"cell": {"a": 11.28, "b": 6.374, "c": 5.22}, "sites": [["Na", "4a", 0, 0, 0], ["Yb", "4c", 0.2233, 0.25, 0.4984], ["Ge", "4c", 0.4031, 0.25, 0.054], ["O", "4c", 0.0477, 0.25, 0.327], ["O", "4c", 0.3903, 0.25, 0.7242], ["O", "8d", 0.1736, 0.5404, 0.7095]], "relaxed_in": "r²SCAN", "starting_structure": "a calculated one from the Materials Project"}, "ground_state": {"method": "r²SCAN", "program": "dft", "energy_above_hull_meV_per_atom": 0, "magnetic_order": "ferromagnetic", "kind_of_order_is_decided_in_this_method": false}, "notes_on_the_results": {"notes": ["Electrons, whose edge lies at Γ: 17.0 mₑ along b, 52 along c and 250 along a, with a harmonic mean of 36.4. Their density-of-states mass, that of one band with both spins which would hold as many carriers as all their valleys do, is 16.8 mₑ. At the edge's own wavevector, the next band of its spin lies 0.01 eV higher. Among the states within 0.1 eV of the edge, that vertical distance falls to zero. The other spin's edge lies about 2.93 eV higher.", "The gap of these bands, 0.86 eV, is well under HSE06's, 5.00, so their edges may be other states than the real ones, or have other shapes.", "A check of the slopes at some points suggests that the interpolation makes the electrons about 11% too heavy.", "The remaining notes are on the crystal's structure and ground state.", "The magnetic order is undecided, since the lowest states are too close to rank with confidence.", "The ground state's band edges weren't searched for again with spin–orbit coupling, so its gap with that may be too wide."], "on_the_method": {"known_error": "We have no test on magnets or on bands as narrow as its electrons' and holes', whose masses depend strongly on the functional, and whose real carriers often hop as small polarons."}}, "run_times": {"this_property": ["r²SCAN single point with band energies, 8 runs (28 atoms, 144 k-points, spin-polarised): from 2.0 min (bands at 1 k-point) to 3.3 min (bands at 160 k-points) on 16 vCPUs (AMD EPYC), summing to 21 min.", "BoltzTraP2, band interpolation and Boltzmann transport (28 atoms, 18 bands, 198 irreducible k-points): 5 s on 4 vCPUs (Intel Xeon).", "Together these used 5.5 vCPU-hours."]}}